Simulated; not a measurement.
{"formula": "Sr2Ca(PO4)2", "space_group": "R-3m", "property": "surface energy and band edges", "of": {"face": "(0 1 -1 5)", "termination": "O, with 2 O at 0.18 Å beneath it as cut"}, "method": {"name": "r²SCAN on a slab, with HSE06 for the band edges that are marked so", "program": "dft", "known_error": "In our tests on ten faces, ionisation energies were on average 0.4 eV off in HSE06 and 0.8 in r²SCAN, and up to 1.1 and 1.7 too low (MgO), and seven faces' affinities 0.3 and 0.4 eV off on average, and up to 0.9 and 1.2; the surface energy is untested."}, "notes": ["The band edges are the crystal's own, and leave out the face's states in the gap.", "The cut breaks 18.5 Sr–O (2.36 to 2.74 Å) and 3.7 Ca–O (2.50 Å) bonds per nm², besides 3.7 Ca–O (3.09 Å) contacts, for the two new faces together.", "The slab is bare and stoichiometric. A learned potential (PET-OMat) chose its cut and starting positions, from which r²SCAN relaxed it, with its middle held. A reconstruction may have been missed.", "The remaining notes are on the crystal's structure and ground state.", "The gap in r²SCAN is typically 20 to 30% too narrow, by our tests."], "caution": "Some of these results are doubtful; see the notes after them.", "values": {"surface_energy_J_per_m2": 0.79, "ionisation_energy_eV": 6.9, "electron_affinity_eV": 0.54, "ionisation_energy_hse06_eV": 7.71, "electron_affinity_hse06_eV": 0.31, "gap_at_face_eV": 5.1, "filled_surface_states_above_valence_top_eV": 0.32, "empty_surface_states_below_conduction_bottom_eV": 0.95, "tensile_surface_stress_averaged_over_directions_N_per_m": 1.4, "outer_atoms_move_out_from_slab_middle_A": {"O": 0.14}}, "structure": {"cell": {"a": 5.348, "c": 19.52}, "sites": [["Sr", "6c", 0, 0, 0.2049], ["Ca", "3a", 0, 0, 0], ["P", "6c", 0, 0, 0.4037], ["O", "6c", 0, 0, 0.3258], ["O", "18h", 0.1576, 0.8424, 0.5696]], "relaxed_in": "r²SCAN", "starting_structure": "a calculated one, made by putting other elements into a structure from the Materials Project or the Crystallography Open Database and relaxing it with the learned potential PET-OMat", "slab": {"atoms": 78, "thickness_A": 17.9, "surface_cell": {"a": 5.35, "b": 10.44, "gamma": 75.2}}}, "ground_state": {"method": "r²SCAN", "program": "dft", "energy_above_hull_meV_per_atom": 14, "magnetic_order": "none"}, "notes_on_the_results": {"notes": ["The lowest of the face's empty states lies only 1.49 eV under the vacuum level, and so may reach well outside the face.", "The gap is wider than any in our tests, so the band edges may be off by more than in those."]}, "run_times": {"this_property": ["The learned potential PET-OMat, first guess at the structure, which DFT may not use (13 atoms): 8 s on 4 vCPUs (Intel Xeon).", "The learned potential PET-OMat, screening and relaxations of candidate slabs, 3 runs (at most 128 atoms): from 3.3 min (1 face) to 11 min (14 faces) on 16 vCPUs (AMD EPYC), summing to 18 min.", "r²SCAN relaxation in a fixed cell, 6 runs (cell with vacuum): from 11 s (26 atoms, 9 k-points, 5 steps) to 61 s (78 atoms, 6 k-points, 7 steps) on 16 vCPUs, summing to 3.9 min.", "r²SCAN single point, 5 runs: from 11 s (13 atoms, 4×4×4 k-mesh) to 55 s (26 atoms, 16 k-points, cell with vacuum) on 4 vCPUs (Intel Xeon), summing to 2.2 min.", "r²SCAN single point, 7 runs (cell with vacuum): from 11 s (52 atoms, 8 k-points) to 62 s (130 atoms, 6 k-points) on 16 vCPUs, summing to 3.6 min.", "r²SCAN single point with band energies, 3 runs (cell with vacuum): from 32 s (39 atoms, 16 k-points, bands at 38 k-points) to 2.8 min (78 atoms, 8 k-points, bands at 22 k-points) on 16 vCPUs, summing to 4.5 min.", "r²SCAN single point with band energies, 2 runs (13 atoms, bands at 1 k-point): 7 s (36 k-points) and 8 s (50 k-points) on 4 vCPUs (Intel Xeon).", "HSE06 single point with band energies (13 atoms, 36 k-points, bands at 2 k-points): 19 s on 16 vCPUs (Intel Xeon).", "HSE06 single point, 3 runs (cell with vacuum): from 35 s (26 atoms, 9 k-points) to 2.0 min (78 atoms, 4 k-points) on 16 vCPUs, summing to 3.3 min.", "Together these used 9.2 vCPU-hours.", "These runs were for 3 cuts of its faces together."]}}